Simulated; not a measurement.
{"formula": "BaMo2O2(P2O7)2", "space_group": "P2_1/c", "property": "dielectric response", "method": {"name": "r²SCAN+U (U = 2.7 eV on Mo) finite displacements for the vibrations and the Born charges, by forces and Berry phases, and HSE06 perturbation theory for the electronic permittivity, at 0 K, in its magnetic order", "program": "dft", "known_error": "In our tests of this method on magnetic insulators in which HSE06 gave a value, most of them with a U, the electronic permittivity was typically 5% from the measured one (12 crystals, whose mean errors reached 10%), and the static one typically 7% (15, many measured at room temperature, whose mean errors reached 21%), but no tested crystal had a moment on a 4d or 5d metal."}, "notes": ["Perturbation theory here doesn't take r²SCAN with spin, so the electronic permittivity is HSE06's, on the same structure.", "The indices and the reflectance, at normal incidence, hold well below the gap and above the vibrations, and the polarisability is by Clausius and Mossotti's relation. A single permittivity is a mean over directions, and the single index and the reflectance follow from the mean electronic permittivity. The principal indices are listed lowest first, and the birefringence is their spread.", "Tensors have x along a and y in the plane of a and b, and a Born tensor is that of the atom at its site's listed position, with a row for each direction of the field. An element's sites are numbered in the structure's order.", "The listed frequencies are harmonic, at Γ and transverse, with each degenerate set given once. Stability away from Γ wasn't calculated.", "The remaining notes are on the crystal's structure and ground state.", "The gap in r²SCAN+U may be too narrow, but a U on Mo or W can also open a gap in a crystal that is really a metal.", "r²SCAN+U can choose the wrong magnetic order, or give one to a crystal that really has none.", "A U can give moments to a compound with one d electron that really has none, as it does the metal SrVO₃, and VO₂, whose ions really pair."], "values": {"static_permittivity": 8.5, "electronic_permittivity": 3.07, "ionic_permittivity": 5.44, "refractive_index": 1.75, "principal_refractive_indices": [1.731, 1.751, 1.771], "birefringence": 0.041, "reflectance_below_the_gap": 0.075, "electronic_polarisability_Å3_per_formula_unit": 29.8, "static_permittivity_tensor": [[8.74, 0, 0.41], [0, 8.3, 0], [0.41, 0, 8.47]], "electronic_permittivity_tensor": [[3.14, 0, -0.02], [0, 3.07, 0], [-0.02, 0, 3.0]], "born_charges_e": [{"site": "Ba", "mean": 3.04, "tensor": [[3.01, -0.02, -0.14], [-0.22, 3.05, -0.39], [0.04, -0.16, 3.05]]}, {"site": "Mo", "mean": 5.27, "tensor": [[5.62, -0.13, -0.1], [0.05, 5.4, 0.53], [0.22, 0.91, 4.81]]}, {"site": "P1", "mean": 3.92, "tensor": [[4.21, -0.54, 0.65], [-0.83, 3.82, -0.95], [0.37, -0.23, 3.72]]}, {"site": "P2", "mean": 4.19, "tensor": [[4.19, -0.31, -0.11], [-0.36, 3.98, -0.74], [-1.18, -0.03, 4.4]]}, {"site": "O1", "mean": -2.07, "tensor": [[-3.05, -0.75, -0.13], [-0.96, -1.59, -0.4], [0.01, -0.27, -1.58]]}, {"site": "O2", "mean": -1.58, "tensor": [[-1.53, -0.43, 0.13], [-0.34, -1.92, 0.53], [0.03, 0.3, -1.29]]}, {"site": "O3", "mean": -1.74, "tensor": [[-1.31, -0.09, -0.63], [-0.12, -1.22, 0.02], [-0.5, 0.12, -2.68]]}, {"site": "O4", "mean": -2.09, "tensor": [[-1.89, -1.36, -0.79], [-1.4, -2.9, -1.04], [-0.63, -1.03, -1.49]]}, {"site": "O5", "mean": -2.06, "tensor": [[-1.98, 0.76, 1.17], [0.68, -1.47, -0.49], [1.31, -0.66, -2.72]]}, {"site": "O6", "mean": -1.5, "tensor": [[-2.24, -0.84, -0.81], [-0.76, -1.18, -0.42], [-0.7, -0.31, -1.07]]}, {"site": "O7", "mean": -1.94, "tensor": [[-2.02, -0.79, 1.0], [-0.75, -1.54, 0.78], [1.25, 0.83, -2.25]]}, {"site": "O8", "mean": -1.93, "tensor": [[-1.52, 1.13, -0.32], [1.03, -2.91, 0.78], [-0.21, 0.72, -1.37]]}], "infrared_active_frequencies_cm-1": [61, 76, 82, 90, 92, 94, 101, 117, 127, 142, 146, 148, 152, 158, 182, 195, 198, 201, 217, 218, 221, 230, 234, 236, 248, 277, 278, 303, 304, 323, 345, 353, 360, 368, 369, 386, 390, 424, 427, 474, 489, 515, 515, 543, 548, 561, 568, 569, 588, 636, 644, 748, 760, 890, 908, 963, 978, 1006, 1013, 1026, 1036, 1044, 1052, 1070, 1075, 1167, 1193, 1224, 1230], "permittivity_that_each_adds": [0.01, 0.31, 0.0, 0.01, 0.47, 0.27, 0.15, 0.02, 0.0, 0.15, 0.1, 0.0, 0.13, 0.07, 0.02, 0.12, 0.21, 0.12, 0.09, 0.01, 0.16, 0.07, 0.06, 0.06, 0.22, 0.12, 0.08, 0.19, 0.14, 0.05, 0.11, 0.16, 0.16, 0.18, 0.03, 0.08, 0.0, 0.05, 0.03, 0.0, 0.02, 0.04, 0.0, 0.12, 0.01, 0.02, 0.0, 0.01, 0.06, 0.0, 0.0, 0.03, 0.04, 0.1, 0.0, 0.23, 0.06, 0.07, 0.03, 0.05, 0.11, 0.06, 0.0, 0.01, 0.04, 0.06, 0.02, 0.02, 0.01], "other_optical_frequencies_cm-1": [60, 86, 86, 100, 105, 111, 117, 136, 137, 156, 156, 168, 174, 191, 192, 205, 219, 225, 235, 239, 245, 263, 282, 286, 301, 306, 325, 339, 352, 355, 371, 375, 393, 401, 421, 436, 474, 491, 504, 509, 534, 554, 566, 582, 583, 587, 632, 657, 755, 760, 888, 892, 977, 977, 1013, 1018, 1026, 1029, 1032, 1076, 1090, 1092, 1107, 1185, 1222, 1240], "highest_polar_longitudinal_frequency_cm-1": 1268}, "structure": {"cell": {"a": 8.039, "b": 7.931, "c": 12.33, "beta": 128.98}, "sites": [["Ba", "2a", 0, 0, 0], ["Mo", "4e", 0.3845, 0.2226, 0.8386], ["P", "4e", 0.0355, 0.6022, 0.2108], ["P", "4e", 0.3455, 0.091, 0.567], ["O", "4e", 0.0889, 0.1437, 0.2361], ["O", "4e", 0.1114, 0.7484, 0.178], ["O", "4e", 0.139, -0.001, 0.4356], ["O", "4e", 0.2052, 0.0279, 0.8113], ["O", "4e", 0.2782, 0.1939, 0.6391], ["O", "4e", 0.3806, 0.6235, 0.5803], ["O", "4e", 0.4245, 0.2118, 0.5124], ["O", "4e", 0.4954, 0.0445, 0.3366]], "relaxed_in": "r²SCAN+U (U = 2.7 eV on Mo)", "starting_structure": "a calculated one from the Materials Project"}, "ground_state": {"method": "r²SCAN+U", "program": "dft", "energy_above_hull_meV_per_atom": 0, "magnetic_order": "antiferromagnetic"}, "notes_on_the_results": {"notes": ["Of the 5.44 that the ions add to the mean permittivity, 0.47 comes from the vibration at 92 cm⁻¹ (kinetic energy 71% Ba and 16% O). The lowest vibration that adds 0.1 or more is at 76 cm⁻¹ (79% Ba and 11% O), and adds 0.31. The polar vibrations' mean frequency, weighted by what each adds and taken over inverse squares, is 158 cm⁻¹.", "The lowest optical vibration's kinetic energy is 91% O, and the highest one's 58% O and 42% P.", "The structure's symmetry forbids piezoelectricity.", "For comparison, the crystal was relaxed again and calculated wholly in PBEsol, with a U of 4.38 eV on Mo. Its volume there is 0.1% smaller. Its gap on the k-mesh is then 2.63 eV. That gives a mean electronic permittivity of 3.39 and a static one of 9.14, with the lowest vibration at 59 cm⁻¹. That relaxation, and any run in PBEsol with phonons or Berry phases, count in this record's times, but not in its values.", "The remaining notes are on the crystal's structure and ground state.", "Another structure of this formula, a measured one (COD 1001448) in space group P2_1/c too but with its atoms arranged differently, lies 6 meV per atom above the crystal."]}, "run_times": {"this_property": ["r²SCAN+U finite-difference Γ-point phonons with their ground state (46 atoms, 36 k-points, spin-polarised): 4.0 h on 16 vCPUs (AMD EPYC).", "r²SCAN+U single point with Berry-phase polarisation, 70 runs (46 atoms, 48 k-points, spin-polarised): 4.8 to 11 min each on 16 vCPUs (AMD EPYC), summing to 7.5 h.", "HSE06 single point (46 atoms, 8 k-points, spin-polarised): 9.4 min on 16 vCPUs (AMD EPYC).", "HSE06 DFPT permittivity and Born charges with their ground state (46 atoms, 8 k-points, spin-polarised): 39 min on 32 vCPUs (AMD EPYC).", "PBEsol+U single point, 3 runs (46 atoms, spin-polarised): from 31 s (3×3×3 k-mesh) to 72 s (72 k-points) on 16 vCPUs (AMD EPYC), summing to 2.4 min.", "PBEsol+U search for the lowest filling of the orbitals (46 atoms, 4 k-points, spin-polarised, light settings): 78 s on 4 vCPUs (AMD EPYC).", "PBEsol+U relaxation (46 atoms, 3×3×3 k-mesh, spin-polarised, 8 steps): 86 s on 16 vCPUs (AMD EPYC).", "PBEsol+U single point with band energies, 2 runs (46 atoms, 72 k-points, spin-polarised): 2.0 min (bands at 44 k-points) and 2.6 min (bands at 70 k-points) on 16 vCPUs (AMD EPYC).", "PBEsol+U DFPT Γ-point phonons, permittivity and Born charges with their ground state (46 atoms, 36 k-points, further k-points of its own for the field's response, spin-polarised): 19 min on 16 vCPUs (AMD EPYC).", "Together these used 214 vCPU-hours."]}}